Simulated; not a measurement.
{"formula": "Mn2NiRh5", "space_group": "Pbam", "property": "altermagnetism and spin splitting", "method": {"name": "r²SCAN", "program": "dft", "known_error": "Its classing of a given order agreed with a second analysis for all 137 antiferromagnets in our tests, so it is as sure as the calculated order and structure."}, "notes": ["The remaining notes are on the crystal's structure and ground state.", "r²SCAN can give a metal moments that are too large, or that the real one lacks, and can choose the wrong order."], "structure": {"cell": {"a": 5.294, "b": 10.572, "c": 3.807}, "sites": [["Mn", "4g", 0.2422, 0.3754, 0], ["Ni", "2b", 0, 0, 0.5], ["Rh", "2d", 0, 0.5, 0.5], ["Rh", "4g", 0.235, 0.1222, 0], ["Rh", "4h", 0.0161, 0.7514, 0.5]], "relaxed_in": "r²SCAN", "starting_structure": "a calculated one from the Alexandria database"}, "values": {"is_altermagnet": false, "largest_spin_moment_within_a_sphere_μB": 3.68, "best_other_order_less_best_altermagnet_meV_per_magnetic_atom": -26}, "ground_state": {"method": "r²SCAN", "program": "dft", "energy_above_hull_meV_per_atom": 23, "magnetic_order": "antiferromagnetic"}, "notes_on_the_results": {"notes": ["In the calculated order, spins are parallel out to 3.75 Å, and opposed in 2/3 of the Mn–Mn pairs at 3.80 Å and in 1/3 at 5.29 Å. The real crystal's pattern can be another.", "It isn't an altermagnet, since a translation takes one spin's atoms to the other's, which makes the two spins' bands the same at every k-point. Of the orders that were searched, the best altermagnet lies 26 meV per Mn higher. That compares the best order of each sort on the structure and k-points of the search's rougher runs, and so leaves out what each gains by relaxing."]}}